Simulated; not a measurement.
{"property": "core-level binding energies and their shifts (XPS)", "surface": "α-cristobalite SiO₂(101) with 4.9 single silanols per nm²", "species": "What this step leaves on the surface.", "step": "Neutral ligand's displacement, on α-cristobalite SiO₂(101) with 4.9 single silanols per nm²: a surface O displaces CO from Co(CO)₃(NO)", "equation": "Co(CO)₃(NO) → Co(CO)₂(NO)* + CO", "notation": "A star marks what is bound to the surface. CO is carbonyl and NO is nitrosyl.", "molecules": ["Co(CO)₃(NO), tricarbonyl(nitrosyl)cobalt", "CO, carbon monoxide"], "structure_from": "r²SCAN+rVV10 in our DFT code relaxed it, after a search with a learned potential. In that functional the step's energy is +0.86 eV, where a negative one is downhill. That doesn't show that the step occurs, and the product may have lower forms.", "series": ["Core levels after a step on several surfaces: a surface X displaces CO from Co(CO)₃(NO), changing the surface", "Core levels after a step on α-cristobalite SiO₂(101) with 4.9 single silanols per nm²: a surface O displaces CO from a precursor of Co, changing the rest of the precursor"], "slab": "The slab was cut from the bulk crystal, with two sheets of tetrahedra. Its lowest layers are held at the bulk's places, and their cut bonds are capped with H. Its top was annealed with the learned potential PET-MAD-S 1.6, and r²SCAN+rVV10 then chose among several forms. Here its cell has 67 O, 32 Si, 16 H, Co, 2 C and N in all, on 1.63 nm², which makes 0.61 of the added species per nm².", "definition": "A binding energy is the energy that takes one electron out of that atom's core shell, with the other electrons relaxed and the nuclei held, as in the main line of an X-ray photoelectron spectrum (XPS). It counts from the clean face's vacuum level, with the substrate's own lines held where they are on the clean face, as spectra are aligned in practice. A measured spectrum counts from the sample's Fermi level, and so lies several eV lower, so it's the distances between the lines here, the substrate's included, that compare with one. A shift is this line less the other, so that a positive one is a higher binding energy. Its initial-state part is the change in the depth of the shell's Kohn–Sham level without a hole, and its final-state part is the rest, which is negative where the hole is better screened. Satellites, multiplets and vibrations are left out.", "method": "Plane-wave PAW DFT in VASP 6.6.1, in r²SCAN, HSE06 and PBEsol, all on that one structure, with a cutoff of 450 eV, real-space projectors, Gaussian smearing of 0.05 eV, the Γ point, and the Coulomb kernel cut off across the vacuum. The PAW files are O, Si_GW, H, Co, C and N_GW. Each energy is the difference of two self-consistent total energies, with and without the hole (ΔSCF). The hole is spherical and has no spin, and the rest of the core is frozen. The runs have no spin. The electron leaves the slab. Our own classical correction turns the thin slab, with a hole in every cell, into a thick solid with one hole. It treats the hole as a charge in a layered dielectric (after Komsa and Pasquarello, Phys. Rev. Lett. 110, 095505, 2013), whose permittivity is the slab's own answer to a field in r²SCAN. With a hole the bands' fillings are held, with few or no empty bands, so VASP's warnings of too few bands and of their order are expected. The energy is minimised until a step gains under 3 meV, or for at most 16 steps (twice, if those still gain over 30), in PBEsol from the ground state's orbitals, and then in each other functional from the last one's. That aims at the state which grows out of the ground state, though where the hole pulls an empty level down, electrons can drift into it. Charges are Bader's, from critic2, and count the hole's own. They're only a rough guide to a shift, since a hole makes its atom's basin swell, and the border between two atoms of one element moves easily. So a species' gain of Bader electrons overstates what the hole draws from the slab, most of all where its atom is bonded to the surface. A bond here is a distance within about 0.4 Å of the sum of two covalent radii.", "scale": "The calculation gives only differences, so each functional is made to match one measured line of each element, which no shift depends on: Co 2p3/2 at 778.06 eV from the Fermi level in CoTe₂ (as given by Shelke et al., 2025), with HSE06 made to match r²SCAN on CoCp(CO)2 gas instead; O 1s at 539.9 eV in H2O gas (as given by Ozaki et al., 2016); N 1s at 405.52 eV in NH3 gas (as given by Jana and Herbert, 2023); C 1s at 290.84 eV in CH4 gas (as given by Wang and Chong, 2025); Si 2p3/2 at 107.1 eV in SiH4 gas (our estimate from the 107.3 eV that Ozaki et al., 2016 give for Si 2p, which we take for the doublet's centre). ", "known_errors": "Our lab check was on OH, water and small molecules on oxides, half of them on TiO₂. r²SCAN missed 14 measured shifts between two lines of one element in one sample by 0.30 eV on average, or 11% of their mean size (HSE06 by 0.31 eV and PBEsol by 0.29 eV), and by 1.1 at most, and had the right sign in 14 of the 14 of 0.2 eV or more. It missed 4 distances between lines of unlike elements by 0.34 eV on average, or 0.16% (HSE06 by 0.26 eV and PBEsol by 0.53 eV), and by 0.5 at most. That met our own marks. It had no case like this one, with such a species on this sort of substrate, so these values' errors may be larger. A transition metal's own line in a compound is less sure: r²SCAN missed 6 measured shifts of Ti, Cr, Fe and Co between gases by 0.45 eV on average, or 18% (HSE06 by 0.30 eV). The scale of Co is set in a metallic crystal, and carries over to other materials less well. On such scales r²SCAN's binding energies of gases were off from measurements by -0.1 to +0.1 eV for Sn, -1.2 to -0.3 eV for Ti, -1.1 to -0.3 eV for Cr, +0.3 to +0.4 eV for Fe and +0.2 to +0.9 eV for Co (at most 0.3%), and no other element was tested. A distance between such a line and another element's has that error too, and shifts between like compounds should be surer. On the molecules by which we chose the PAW files, r²SCAN's shifts differed on average from those of all-electron PySCF, whose whole core relaxes, by 0.04 eV for Co (5%; 2 molecules; 0.17 eV in the final-state part alone), 0.03 eV for O (2%; 8 molecules; 0.05 eV in the final-state part alone), 0.04 eV for N (1%; 8 molecules; 0.02 eV in the final-state part alone), 0.05 eV for C (1%; 10 molecules; 0.03 eV in the final-state part alone) and 0.18 eV for Si (7%; 6 molecules; 0.11 eV in the final-state part alone). In tests on a few insulators and semiconductors, a line moved by 0.03 eV on average and 0.16 at most with the holes twice as far apart, at the same coverage (21 holes, in PBEsol); by 0.03 eV on average and 0.10 at most with a thicker slab (9 holes, in PBEsol); by 0.01 eV on average and 0.08 at most with a finer k-mesh (15 holes, in PBEsol); by 0.03 eV on average and 0.13 at most with a cutoff of 600 eV and exact projectors (9 holes, in r²SCAN). Between our thin slabs of one compound, the distance of the substrate's own lines from each other varies by up to about 0.4 eV (0.7 in SrTiO₃). No shift of a surface species from a free molecule was checked against measurements, and such a one also has the error of the face's vacuum level. The lines are for this coverage, and include the field of the species in the other cells. In three PBEsol tests outside metals, a quarter of the coverage moved a line by 0.14 to 0.37 eV, or 14 to 27% of the species' change to the vacuum level. A line also depends on its structure: bonds 0.02 Å shorter moved one molecule's Hf 4f by 0.22 eV.", "substrate": {"about": "Its own lines are of a hole on one atom near the clean slab's middle, which is only 4 Å under its outermost atoms, moved by their initial-state shifts to the mean of that element's atoms there.", "binding_energy_eV": {"Si 2p3/2": {"r²SCAN": 108.64, "HSE06": 108.69, "PBEsol": 108.4}, "O 1s": {"r²SCAN": 537.97, "HSE06": 537.95, "PBEsol": 537.94}}, "electronic_permittivity_in_the_slab's_middle_in_r²SCAN": 2.2, "change_of_the_vacuum_level_from_the_clean_face's_in_r²SCAN_eV": 0.19}, "lines": [{"line": "Co 2p3/2", "atom": "Co1", "which_is": "Co in C2CoNO3, bonded to N and 2 C, and to O of the surface", "atoms_like_it_with_itself": 1, "bond_lengths_ang": {"N": [1.62], "C": [1.76, 1.77], "surface O": [2.09]}, "height_over_the_clean_face's_outermost_heavy_atom_ang": 1.3, "binding_energy_eV": {"r²SCAN": 786.38, "HSE06": 786.26, "PBEsol": 786.27}, "shifts": [{"from": "free Co(CO)3(NO)'s Co bonded to N and 3 C", "eV": {"r²SCAN": -1.39, "HSE06": -1.31, "PBEsol": -1.42}, "initial-state_part_in_r²SCAN_eV": -0.96, "final-state_part_in_r²SCAN_eV": -0.43}], "in_r²SCAN": {"bader_charge_without_and_with_the_hole_e": [0.75, 0.66], "species'_gain_of_bader_electrons_with_the_hole": 0.1, "correction_for_the_hole's_images_already_included_eV": 2.24}}, {"line": "O 1s", "atom": "O2", "which_is": "O in C2CoNO3, bonded to N", "atoms_like_it_with_itself": 1, "bond_lengths_ang": {"N": [1.18]}, "hydrogen_bonds": ["accepted from O, 1.97 Å from the H"], "height_over_the_clean_face's_outermost_heavy_atom_ang": 1.8, "binding_energy_eV": {"r²SCAN": 538.98, "HSE06": 538.66, "PBEsol": 539.14}, "shifts": [{"from": "the substrate's own line", "eV": {"r²SCAN": 1.01, "HSE06": 0.71, "PBEsol": 1.2}, "initial-state_part_in_r²SCAN_eV": 2.18, "final-state_part_in_r²SCAN_eV": -1.17}, {"from": "free Co(CO)3(NO)'s O bonded to N", "eV": {"r²SCAN": -1.27, "HSE06": -1.3, "PBEsol": -1.25}, "initial-state_part_in_r²SCAN_eV": -0.7, "final-state_part_in_r²SCAN_eV": -0.57}], "in_r²SCAN": {"bader_charge_without_and_with_the_hole_e": [-0.55, -0.42], "species'_gain_of_bader_electrons_with_the_hole": 0.13, "correction_for_the_hole's_images_already_included_eV": 2.23}}, {"line": "N 1s", "atom": "N3", "which_is": "N in C2CoNO3, bonded to O and Co", "atoms_like_it_with_itself": 1, "bond_lengths_ang": {"O": [1.18], "Co": [1.62]}, "height_over_the_clean_face's_outermost_heavy_atom_ang": 1.4, "binding_energy_eV": {"r²SCAN": 407.14, "HSE06": 407.26, "PBEsol": 407.22}, "shifts": [{"from": "free Co(CO)3(NO)'s N bonded to O and Co", "eV": {"r²SCAN": -1.37, "HSE06": -1.42, "PBEsol": -1.35}, "initial-state_part_in_r²SCAN_eV": -0.7, "final-state_part_in_r²SCAN_eV": -0.67}], "in_r²SCAN": {"bader_charge_without_and_with_the_hole_e": [0.13, -0.28], "species'_gain_of_bader_electrons_with_the_hole": 0.14, "correction_for_the_hole's_images_already_included_eV": 2.22}}, {"line": "C 1s", "atom": "C4", "which_is": "C in C2CoNO3, bonded to O and Co", "atoms_like_it_with_itself": 2, "bond_lengths_ang": {"O": [1.14], "Co": [1.77]}, "height_over_the_clean_face's_outermost_heavy_atom_ang": 2.7, "binding_energy_eV": {"r²SCAN": 292.77, "HSE06": 293.3, "PBEsol": 292.7}, "shifts": [{"from": "free Co(CO)3(NO)'s C bonded to O and Co", "eV": {"r²SCAN": -1.1, "HSE06": -0.98, "PBEsol": -1.14}, "initial-state_part_in_r²SCAN_eV": -0.46, "final-state_part_in_r²SCAN_eV": -0.64}], "in_r²SCAN": {"bader_charge_without_and_with_the_hole_e": [0.96, 0.47], "species'_gain_of_bader_electrons_with_the_hole": 0.1, "range_of_the_like_atoms'_initial-state_shifts_from_this_one_eV": [0.0, 0.1], "correction_for_the_hole's_images_already_included_eV": 2.27}}, {"line": "O 1s", "atom": "O5", "which_is": "O in C2CoNO3, bonded to C", "atoms_like_it_with_itself": 2, "bond_lengths_ang": {"C": [1.14]}, "height_over_the_clean_face's_outermost_heavy_atom_ang": 3.7, "binding_energy_eV": {"r²SCAN": 539.09, "HSE06": 539.25, "PBEsol": 539.05}, "shifts": [{"from": "the substrate's own line", "eV": {"r²SCAN": 1.11, "HSE06": 1.3, "PBEsol": 1.11}, "initial-state_part_in_r²SCAN_eV": 1.5, "final-state_part_in_r²SCAN_eV": -0.39}, {"from": "free Co(CO)3(NO)'s O bonded to C", "eV": {"r²SCAN": -1.0, "HSE06": -0.89, "PBEsol": -1.04}, "initial-state_part_in_r²SCAN_eV": -0.36, "final-state_part_in_r²SCAN_eV": -0.64}], "in_r²SCAN": {"bader_charge_without_and_with_the_hole_e": [-1.14, -0.66], "species'_gain_of_bader_electrons_with_the_hole": 0.1, "correction_for_the_hole's_images_already_included_eV": 2.3}}, {"line": "O 1s", "atom": "O6", "which_is": "surface O bonded to H and Si, and to Co of the species", "atoms_like_it_with_itself": 1, "bond_lengths_ang": {"H": [0.97], "Si": [1.65], "species Co": [2.09]}, "hydrogen_bonds": ["donated to O, 2.27 Å from the H"], "height_over_the_clean_face's_outermost_heavy_atom_ang": -0.3, "binding_energy_eV": {"r²SCAN": 539.11, "HSE06": 539.06, "PBEsol": 539.03}, "shifts": [{"from": "the substrate's own line", "eV": {"r²SCAN": 1.14, "HSE06": 1.11, "PBEsol": 1.09}, "initial-state_part_in_r²SCAN_eV": 1.04, "final-state_part_in_r²SCAN_eV": 0.1}], "in_r²SCAN": {"bader_charge_without_and_with_the_hole_e": [-1.47, -0.9], "correction_for_the_hole's_images_already_included_eV": 2.05}}], "agreement_of_the_functionals": {"shifts_whose_sign_they_agree_on": 8, "shifts_whose_sign_they_disagree_on": 0, "their_mean_span": "0.16 eV, or 14% of the shifts' mean size"}, "clean_face's_top_atoms'_binding_energies_in_r²SCAN_eV": ["O bonded to H and Si, 0.3 Å deep: 538.52", "O bonded to 2 Si, 1.3 Å deep: 538.13", "O bonded to 2 Si, 1.9 Å deep: 538.04", "O bonded to 2 Si, 2.9 Å deep: 537.98"], "structure": {"about": "In Å, with z along the outward normal. The atoms with lines are numbered, and the rest of the species and the slab's nearest atoms follow.", "cell_ang": [[12.857, 0.0, 0.0], [-2.052, 12.692, 0.0], [0.0, 0.0, 22.0]], "atoms": ["Co1 0.00 0.00 0.00", "O2 -2.15 1.66 0.50", "N3 -1.17 1.11 0.17", "C4 1.03 -0.23 1.42", "O5 1.56 -0.41 2.43", "O6 1.39 0.26 -1.54", "C -0.73 -1.58 -0.25", "O -1.34 -2.55 -0.27", "H 2.30 0.47 -1.27", "Si 1.20 -0.33 -3.08", "H -2.56 3.06 -0.83", "H -3.74 -2.91 -0.72", "O 1.74 0.78 -4.11", "O 2.04 -1.68 -3.21", "O -0.35 -0.68 -3.32", "O -2.40 3.59 -1.62", "H 0.40 3.37 -0.95", "O -1.71 -4.14 -3.02", "O 4.57 0.61 -1.27", "O -4.45 -2.46 -1.18", "O -2.87 -0.82 -2.59", "O -1.69 1.51 -3.15", "O 3.70 2.23 -3.04", "O -0.74 -5.74 -1.25", "Si 2.51 2.21 -4.13", "O 0.87 -4.01 -2.57", "Si -0.40 -5.01 -2.66"]}, "run_times": ["the ground state of a slab in VASP, in PBEsol and then r²SCAN and then HSE06, with its answer to a field (119 atoms): 1,445 s on 16 vCPUs (AMD EPYC).", "a core hole of a slab in VASP, in PBEsol and then r²SCAN and then HSE06, 6 runs (119 atoms): 541 to 1,347 s each on 16 vCPUs (AMD EPYC, Intel Xeon)."]}